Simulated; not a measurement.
{"formula": "Ba3Ti2O7", "space_group": "I4/mmm", "property": "Bader charges", "method": {"name": "r²SCAN, with Bader's analysis of the density", "program": "our DFT code", "known_error": "In our tests on over 100 crystals, our DFT code's and VASP's mean charges of an element differed by 0.01 e in the median, and by about 0.3 e at most, in perchlorates, where our DFT code's match a calculation with all the electrons."}, "notes": ["A Bader charge is not an oxidation state: in a salt it's usually smaller, and in an alloy it also counts how the atoms share the space.", "Our own script averages the atoms' charges, and gives any maximum of the density on a bond between two like atoms of a non-metal or metalloid to those atoms.", "The remaining notes are on the crystal's structure and ground state.", "The gap in r²SCAN is typically 20 to 30% too narrow, by our tests."], "structure": {"cell": {"a": 4.004, "c": 21.34}, "sites": [["Ba", "2a", 0, 0, 0], ["Ba", "4e", 0, 0, 0.1833], ["Ti", "4e", 0, 0, 0.405], ["O", "2b", 0, 0, 0.5], ["O", "4e", 0, 0, 0.3142], ["O", "8g", 0, 0.5, 0.0945]], "relaxed_in": "r²SCAN", "starting_structure": "a calculated one from the Alexandria database"}, "values": {"mean_charges_e": {"Ba": 1.55, "Ti": 2.31, "O": -1.33}, "mean_basin_volumes_Å3": {"Ba": 22.1, "Ti": 7.0, "O": 13.0}}, "ground_state": {"method": "r²SCAN", "program": "our DFT code", "energy_above_hull_meV_per_atom": 7, "magnetic_order": "none"}, "run_times": {"this_property": ["Our DFT code, r²SCAN single point with Bader charges (12 atoms, 243 k-points): 11 s on 4 vCPUs (AMD EPYC)."]}}